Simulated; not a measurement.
{"material": "Fd-3m SrPd₂(111) on Pm-3m RuAl(111)", "family": "joints between two conductors", "design": {"substrate": "RuAl", "film": "SrPd2", "fit": 1}, "method": "One abrupt interface between two stoichiometric slabs in vacuum, at 0 K, with the film strained to the substrate. Indices are on the axes of each space group's standard setting. Each crystal was relaxed beforehand in r²SCAN+rVV10 in VASP. The learned potential PET-MAD ranked its faces and endings, and with D3 chose the arrangement, and but for magnetic metals and some other magnets set the film's thinning and inner displacements and each slab's far face, which DFT holds as they are. r²SCAN+rVV10 in our DFT code (PAW, 480 eV, dipole correction) relaxed up to 6 Å on each side of the interface, and the same atoms of each slab alone, for up to three pairs of endings. The values are those of the pair with the highest work of separation less the cost of its two cuts, which is the potential's less what the bare slabs gain in DFT.", "check_against_measurements": {"summary": "The works were compared with published values for 30 pairs. The 6 pairs of solid elements, whose values rest on estimated surface energies, were 0.27 J/m² off (root mean square), but the 24 of a metal on a carbide, nitride or boride, mostly measured as liquid drops and then raised by 28% (the median by which the solid metals' calculated surface energies exceed their liquids' measured surface tensions), were 1.3 J/m² too high on average, and their differences hardly beat predicting none (1.15 against 1.26 J/m²). The work functions of 41 faces, nearly all of elements, were 0.31 eV off, and 0.11 eV too low on average. Works between other compounds, and the distance, are unchecked. About a fifth of the library was added after this comparison: most of its magnets, ordered alloys and semimetals, every crystal of over 24 atoms, and those with Pr, Nd or a noble gas.", "properties": {"work of separation": {"bar": "missed, with an error in a change of 1.18 J/m², against a bar of 0.45 and 1.44 for predicting no change", "least_change_taken_as_resolved": "1.45 J/m²"}, "contact potential": {"bar": "missed, with an error in a change of 0.41 eV, against a bar of 0.30 and 0.82 for predicting no change", "least_change_taken_as_resolved": "0.45 eV"}}}, "warnings": ["Nothing tests how far the two crystals would react in time, or whether this interface could be grown. Other faces, endings or oxygen contents can give very different values."], "caution": "Some of these results are doubtful; see the notes after them.", "substrate": {"formula": "RuAl", "space_group": "Pm-3m", "lattice_lengths_A": [2.979, 2.979, 2.979], "face": "(111)", "cells_in_the_ending": 1, "outer_planes_before_relaxing": "Ru, Al at 0.9 Å, Ru at 1.7 Å, Al at 2.6 Å", "on_the_relaxed_bare_face": "each element's outermost atom lies at a depth of 0.0 Å for Ru and 0.7 Å for Al", "bare_work_function_eV": 4.59}, "film": {"formula": "SrPd2", "space_group": "Fd-3m", "lattice_lengths_A": [7.834, 7.834, 7.834], "face": "(111)", "cells_in_the_ending": 1, "outer_planes_before_relaxing": "Pd, Sr at 0.6 Å, Pd₃ at 2.3 Å", "on_the_relaxed_bare_face": "each element's outermost atom lies at a depth of 0.0 Å for Pd and 0.1 Å for Sr", "note": "The lattice lengths are the unstrained crystal's, and the bare levels the strained film's.", "bare_work_function_eV": 3.05}, "fit": "4 cells of SrPd₂(111) on 7 of RuAl(111), with [1-10] along [2-31], in 107.6 Å² and 170 atoms; the film is strained by +0.6% and +0.6% in the plane and −0.4% along its normal", "values": {"work_of_separation_J_per_m2": 2.71, "shortest_distance_across_A": 2.42, "contact_potential_eV": -1.54}, "standard_errors": {}, "definitions": {"work_of_separation_J_per_m2": "The energy to part the interface into two relaxed slabs, with the film still strained.", "shortest_distance_across_A": "The shortest distance between an atom of the substrate and one of the film.", "contact_potential_eV": "The film's work function less the substrate's, on the bare faces that join."}, "search": ["the learned potential PET-MAD, with D3's dispersion, relaxed 64 placings of 4 pairs of endings, and has a work of separation of 2.73 J/m² for this one", "RuAl ends, before relaxing and in one cell of its face, in Ru, Al at 0.9 Å, Ru at 1.7 Å, Al at 2.6 Å", "SrPd₂ ends, before relaxing and in one cell of its face, in Pd, Sr at 0.6 Å, Pd₃ at 2.3 Å"], "other_endings": ["in the same DFT with SrPd₂ ending in Sr, Pd₃ at 1.7 Å, which ranks 0.18 J/m² behind: contact potential −2.55 eV and work of separation 2.54 J/m², with a bare work function of 2.04 eV for SrPd₂ and Pd–Ru nearest across (its joined cell's furthest atom, of Ru, moved 2.91 Å; less sure, for a rearranged joined cell and the start of a reaction or of mixing)", "in the same DFT with RuAl ending in Al, Ru at 0.9 Å, Al at 1.7 Å, Ru at 2.6 Å, which ranks 0.26 J/m² behind: contact potential −1.60 eV and work of separation 2.44 J/m², with a bare work function of 4.66 eV for RuAl and Pd–Al nearest across (its joined cell's furthest atom, of Pd, moved 1.18 Å; less sure, for a rearranged bare slab)"], "bonding": "shortest distance across 2.42 Å (Pd–Al, the film's atom first); contacts within 1.17 times their covalent radii and 0.7 Å of both atoms' shortest: Pd–Al 1.9 per nm² at 2.42–2.86 Å, Pd–Ru 13.9 per nm² at 2.54–2.97 Å, Sr–Ru 11.2 per nm² at 2.78–3.46 Å, Sr–Al 4.6 per nm² at 3.13–3.29 Å", "structure": {"cell_A": [[-2.106, 10.944, 0.0], [-8.425, -7.296, 0.0], [0.0, 0.0, 38.4]], "symbols": "Al Ru Al Ru Al Ru Al Ru Al Ru Al Ru Al Ru Al Ru Al Ru Al Ru Al Ru Al Ru Al Ru Al Ru Al Ru Al Ru Al Ru Al Ru Al Ru Al Ru Al Ru Al Ru Al Ru Al Ru Al Ru Al Ru Al Ru Al Ru Al Ru Al Ru Al Ru Al Ru Al Ru Al Ru Al Ru Al Ru Al Ru Al Ru Al Ru Al Ru Al Ru Al Ru Al Ru Al Ru Al Ru Al Ru Al Ru Al Ru Al Ru Sr Pd Pd Pd Sr Pd Sr Pd Pd Pd Sr Pd Sr Pd Pd Pd Sr Pd Sr Pd Pd Pd Sr Pd Sr Pd Pd Pd Sr Pd Sr Pd Pd Pd Sr Pd Sr Pd Pd Pd Sr Pd Sr Pd Pd Pd Sr Pd Sr Pd Pd Pd Sr Pd Sr Pd Pd Pd Sr Pd Sr Pd Pd Pd Sr Pd Sr Pd Pd Pd Sr Pd", "substrate_atoms": 98, "positions_from_the_learned_potential_A": [[-4.21, -2.43, 6.67], [-8.42, -0.0, 7.38], [-6.32, -1.22, 8.29], [-4.21, -2.43, 9.15], [-8.43, -0.0, 9.98], [-6.32, -1.22, 10.85], [-4.21, -2.43, 11.7], [-8.42, 0.0, 12.55], [-6.33, -1.21, 13.44], [-4.22, -2.42, 14.26], [-8.43, -0.0, 15.07], [-6.35, -1.17, 16.03], [-4.26, -2.34, 16.79], [-6.21, -3.7, 17.56], [-6.32, 1.21, 6.67], [-2.11, 10.94, 7.38], [-8.42, 2.43, 8.29], [-6.32, 1.22, 9.15], [-2.11, 10.94, 9.98], [-8.42, 2.43, 10.85], [-6.32, 1.22, 11.7], [-10.53, 3.65, 12.56], [-8.42, 2.43, 13.44], [-6.32, 1.22, 14.28], [-0.0, -0.0, 15.13], [-8.44, 2.4, 16.1], [-6.29, 1.23, 16.87], [-8.63, 0.07, 17.56], [-2.11, 1.21, 6.67], [-6.32, 3.65, 7.38], [-4.21, 2.43, 8.29], [-2.11, 1.22, 9.15], [-6.32, 3.65, 9.98], [-4.21, 2.43, 10.85], [-2.11, 1.22, 11.7], [-6.32, 3.65, 12.56], [-4.21, 2.43, 13.44], [-2.1, 1.22, 14.25], [-6.32, 3.64, 15.1], [-4.21, 2.42, 16.05], [-2.03, 1.26, 16.73], [-4.08, 0.12, 17.64], [-4.21, 4.86, 6.67], [-6.32, -3.65, 7.38], [-6.32, 6.08, 8.29], [-4.21, 4.86, 9.15], [-6.32, -3.65, 9.98], [-6.32, 6.08, 10.85], [-4.21, 4.86, 11.7], [-6.32, -3.65, 12.55], [-6.31, 6.08, 13.43], [-4.2, 4.86, 14.26], [-6.31, -3.63, 15.08], [-6.3, 6.08, 16.09], [-4.13, 4.76, 16.79], [-6.43, 3.78, 17.6], [-8.42, 4.86, 6.67], [-2.11, 3.65, 7.38], [-8.42, -4.86, 8.29], [-8.43, 4.86, 9.15], [-2.11, 3.65, 9.98], [-8.42, -4.86, 10.85], [-8.42, 4.86, 11.7], [-2.11, 3.65, 12.57], [-8.42, -4.87, 13.43], [-8.42, 4.85, 14.24], [-2.1, 3.64, 15.15], [-8.39, -4.85, 16.03], [-8.47, 4.84, 16.72], [-10.46, 3.51, 17.67], [-8.42, -2.43, 6.67], [-4.21, 7.29, 7.38], [-2.11, 6.08, 8.29], [-8.43, -2.43, 9.15], [-4.21, 7.3, 9.98], [-2.11, 6.08, 10.85], [-8.42, -2.43, 11.7], [-4.21, 7.3, 12.55], [-2.11, 6.08, 13.42], [-8.44, -2.44, 14.26], [-4.21, 7.31, 15.05], [-2.1, 6.07, 16.05], [-8.39, -2.43, 16.81], [-1.93, 3.69, 17.72], [-2.11, 8.51, 6.67], [-4.21, -0.0, 7.38], [-2.11, -1.22, 8.29], [-2.11, 8.51, 9.15], [-4.21, -0.0, 9.98], [-2.11, -1.22, 10.85], [-2.11, 8.51, 11.7], [-4.22, 0.0, 12.56], [-2.11, -1.21, 13.44], [-2.1, 8.52, 14.27], [-4.22, 0.0, 15.11], [-2.14, -1.21, 16.05], [-2.24, 8.49, 16.83], [-4.29, 7.12, 17.5], [-6.12, 5.8, 31.73], [-2.96, 2.13, 30.13], [-5.61, 3.05, 30.13], [-3.49, 4.89, 30.13], [-6.13, 5.79, 28.4], [-4.02, 3.36, 27.9], [-7.18, 2.75, 27.34], [-5.07, 4.57, 25.65], [-7.71, 5.48, 25.65], [-4.55, 1.83, 25.65], [-7.19, 2.69, 23.93], [-6.09, 5.73, 23.34], [-4.07, 3.39, 22.78], [-5.03, -3.98, 21.15], [-4.48, 6.04, 20.92], [-6.69, 4.23, 20.87], [-4.24, 3.02, 19.44], [-1.93, 1.01, 19.12], [-5.07, 0.32, 31.73], [-4.01, 7.61, 30.13], [-4.56, -2.42, 30.13], [-2.43, -0.58, 30.13], [-5.08, 0.32, 28.4], [-2.97, -2.12, 27.9], [-6.13, -2.73, 27.34], [-4.02, -0.9, 25.65], [-6.66, 0.01, 25.65], [-5.6, 7.3, 25.65], [-6.15, -2.72, 24.07], [-5.07, 0.42, 23.47], [-2.89, -2.24, 22.9], [-6.22, 1.47, 21.14], [-3.53, 0.57, 21.23], [-5.38, -1.37, 21.58], [-2.62, -1.96, 19.56], [-2.24, 6.22, 18.81], [-1.91, 9.44, 31.73], [-7.17, -1.51, 30.13], [-1.4, 6.7, 30.13], [-7.7, 1.24, 30.13], [-1.92, 9.44, 28.4], [-8.23, -0.29, 27.9], [-2.97, 6.39, 27.34], [-9.29, 0.92, 25.65], [-3.5, 9.13, 25.65], [-8.76, -1.82, 25.65], [-2.89, 6.35, 23.9], [-1.94, 9.39, 23.44], [-8.25, -0.3, 22.53], [-0.82, -0.26, 21.26], [-8.81, 2.5, 21.29], [-2.36, 7.86, 21.08], [-6.64, -1.05, 19.21], [-6.28, 6.06, 18.82], [-0.85, 3.97, 31.73], [-8.22, 3.96, 30.13], [-0.35, 1.23, 30.13], [-6.65, -4.23, 30.13], [-0.86, 3.96, 28.4], [-7.18, -5.76, 27.9], [-1.92, 0.92, 27.34], [-8.23, -4.55, 25.65], [-2.44, 3.66, 25.65], [-9.81, 3.66, 25.65], [-1.94, 0.92, 23.96], [-0.89, 3.97, 23.46], [-7.13, -5.77, 22.9], [-1.87, 5.1, 21.14], [-7.63, -3.09, 21.36], [-1.44, 2.46, 21.28], [-7.37, -5.48, 19.6], [-7.99, 2.24, 18.87]], "relaxed_positions_A": [[-4.21, -2.43, 6.67], [-8.42, -0.0, 7.38], [-6.32, -1.22, 8.29], [-4.21, -2.43, 9.15], [-8.43, -0.0, 9.98], [-6.32, -1.22, 10.85], [-4.21, -2.43, 11.7], [-8.42, -0.01, 12.57], [-6.33, -1.21, 13.45], [-4.22, -2.44, 14.28], [-8.43, -0.01, 15.09], [-6.36, -1.18, 16.05], [-4.27, -2.34, 16.81], [-6.2, -3.73, 17.59], [-6.32, 1.21, 6.67], [-2.11, 10.94, 7.38], [-8.42, 2.43, 8.29], [-6.32, 1.22, 9.15], [-2.11, 10.94, 9.98], [-8.42, 2.43, 10.85], [-6.32, 1.22, 11.7], [-10.53, 3.65, 12.59], [-8.43, 2.42, 13.43], [-6.32, 1.22, 14.29], [-0.01, -0.01, 15.15], [-8.44, 2.38, 16.07], [-6.33, 1.22, 16.89], [-8.63, 0.05, 17.59], [-2.11, 1.21, 6.67], [-6.32, 3.65, 7.38], [-4.21, 2.43, 8.29], [-2.11, 1.22, 9.15], [-6.32, 3.65, 9.98], [-4.21, 2.43, 10.85], [-2.11, 1.22, 11.7], [-6.32, 3.65, 12.58], [-4.21, 2.42, 13.45], [-2.11, 1.21, 14.27], [-6.32, 3.64, 15.11], [-4.23, 2.4, 16.07], [-2.04, 1.25, 16.74], [-4.09, 0.12, 17.66], [-4.21, 4.86, 6.67], [-6.32, -3.65, 7.38], [-6.32, 6.08, 8.29], [-4.21, 4.86, 9.15], [-6.32, -3.65, 9.98], [-6.32, 6.08, 10.85], [-4.21, 4.86, 11.7], [-6.32, -3.65, 12.57], [-6.32, 6.08, 13.44], [-4.21, 4.85, 14.29], [-6.32, -3.64, 15.1], [-6.3, 6.08, 16.1], [-4.13, 4.78, 16.81], [-6.41, 3.74, 17.6], [-8.42, 4.86, 6.67], [-2.11, 3.65, 7.38], [-8.42, -4.86, 8.29], [-8.43, 4.86, 9.15], [-2.11, 3.65, 9.98], [-8.42, -4.86, 10.85], [-8.42, 4.86, 11.7], [-2.11, 3.64, 12.59], [-8.42, -4.86, 13.45], [-8.42, 4.85, 14.26], [-2.1, 3.64, 15.17], [-8.39, -4.86, 16.05], [-8.47, 4.81, 16.74], [-10.51, 3.53, 17.69], [-8.42, -2.43, 6.67], [-4.21, 7.29, 7.38], [-2.11, 6.08, 8.29], [-8.43, -2.43, 9.15], [-4.21, 7.3, 9.98], [-2.11, 6.08, 10.85], [-8.42, -2.43, 11.7], [-4.21, 7.29, 12.56], [-2.11, 6.08, 13.43], [-8.44, -2.44, 14.29], [-4.21, 7.29, 15.07], [-2.09, 6.07, 16.07], [-8.39, -2.45, 16.85], [-1.96, 3.65, 17.73], [-2.11, 8.51, 6.67], [-4.21, -0.0, 7.38], [-2.11, -1.22, 8.29], [-2.11, 8.51, 9.15], [-4.21, -0.0, 9.98], [-2.11, -1.22, 10.85], [-2.11, 8.51, 11.7], [-4.21, -0.0, 12.57], [-2.11, -1.22, 13.44], [-2.11, 8.51, 14.28], [-4.23, -0.01, 15.12], [-2.14, -1.23, 16.05], [-2.21, 8.51, 16.83], [-4.28, 7.15, 17.54], [-6.12, 5.8, 31.81], [-2.96, 2.13, 30.21], [-5.61, 3.05, 30.21], [-3.49, 4.89, 30.21], [-6.13, 5.79, 28.48], [-4.02, 3.36, 27.98], [-7.18, 2.75, 27.42], [-5.07, 4.57, 25.73], [-7.71, 5.48, 25.73], [-4.55, 1.83, 25.73], [-7.19, 2.7, 24.0], [-6.1, 5.75, 23.42], [-4.07, 3.4, 22.83], [-5.03, -3.96, 21.18], [-4.48, 6.04, 20.98], [-6.7, 4.24, 20.98], [-4.28, 3.02, 19.47], [-1.95, 1.04, 19.15], [-5.07, 0.32, 31.81], [-4.01, 7.61, 30.21], [-4.56, -2.42, 30.21], [-2.43, -0.58, 30.21], [-5.07, 0.32, 28.48], [-2.97, -2.12, 27.98], [-6.13, -2.72, 27.42], [-4.02, -0.9, 25.73], [-6.65, 0.01, 25.73], [-5.6, 7.31, 25.73], [-6.14, -2.71, 24.12], [-5.07, 0.4, 23.56], [-2.89, -2.22, 22.93], [-6.21, 1.47, 21.24], [-3.54, 0.59, 21.29], [-5.4, -1.34, 21.61], [-2.61, -1.94, 19.57], [-2.29, 6.16, 18.84], [-1.91, 9.44, 31.81], [-7.17, -1.51, 30.21], [-1.4, 6.7, 30.21], [-7.7, 1.25, 30.21], [-1.92, 9.44, 28.48], [-8.23, -0.29, 27.98], [-2.97, 6.4, 27.42], [-9.29, 0.92, 25.73], [-3.49, 9.13, 25.73], [-8.76, -1.82, 25.73], [-2.91, 6.36, 23.97], [-1.93, 9.4, 23.52], [-8.26, -0.29, 22.63], [-0.83, -0.26, 21.3], [-8.82, 2.5, 21.33], [-2.37, 7.87, 21.16], [-6.68, -1.05, 19.24], [-6.26, 6.02, 18.84], [-0.85, 3.97, 31.81], [-8.22, 3.96, 30.21], [-0.35, 1.23, 30.21], [-6.65, -4.23, 30.21], [-0.86, 3.96, 28.48], [-7.18, -5.76, 27.98], [-1.92, 0.92, 27.42], [-8.23, -4.55, 25.73], [-2.44, 3.66, 25.73], [-9.81, 3.66, 25.73], [-1.93, 0.92, 24.01], [-0.89, 3.97, 23.54], [-7.12, -5.77, 22.94], [-1.87, 5.1, 21.22], [-7.65, -3.08, 21.43], [-1.44, 2.47, 21.35], [-7.38, -5.47, 19.63], [-8.11, 2.31, 18.85]], "largest_force_eV_per_A": 0.077}, "notes_on_the_results": {"warnings": ["The joined cell has rearranged, moving an atom of Pd in SrPd₂ by 3.0 Å, and another search could end elsewhere.", "Alone, the slab of SrPd₂ has rearranged, moving an atom of Pd by 2.9 Å. Its bare levels are that slab's, and the work is measured against it."]}, "run_times": ["structure search with the learned potential PET-MAD and D3 (170 atoms): 636 s on 16 vCPUs (AMD EPYC).", "r²SCAN+rVV10 relaxation of a slab in our DFT code, 4 runs (72 to 170 atoms): 231 to 2,417 s each on 16 vCPUs (AMD EPYC).", "r²SCAN+rVV10 single point of a slab in our DFT code, 2 runs (170 atoms): 902 to 910 s each on 60 vCPUs (AMD EPYC).", "r²SCAN+rVV10 relaxation of a slab in our DFT code, 3 runs (98 to 170 atoms): 96 to 617 s each on 16 vCPUs (AMD EPYC).", "r²SCAN+rVV10 single point of a slab in our DFT code, 2 runs (98 atoms): 114 to 117 s each on 16 vCPUs (AMD EPYC).", "r²SCAN+rVV10 single point of a slab in our DFT code, 2 runs (72 atoms): 612 to 690 s each on 16 vCPUs (AMD EPYC).", "r²SCAN+rVV10 single point of a slab in our DFT code (170 atoms): 370 s on 60 vCPUs (Intel Xeon)."]}